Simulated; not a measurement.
{"subject": "Segregation of N as an interstitial to the coincidence interface of tetragonal WSi2(110) with Ta-terminated WC-type TaN(0001)", "series": ["Guests as interstitials at the coincidence interface of tetragonal WSi2(110) with Ta-terminated WC-type TaN(0001), in which the guest changes", "N as an interstitial at the interfaces of WSi2 (C11b), in which the other material or the faces that meet changes"], "method": "Plane-wave PAW r²SCAN, at a cutoff of 510 eV, with no spin–orbit coupling, zero-point energy or entropy. The periodic cell has 135 sites and one guest for every 0.71 nm² of the interface, 9.0 Å from its images. Its size is fixed, and its second interface, whose atoms are held, is 13.7 Å away across the WSi2. The learned potential PET-MAD proposed forms at the interface from 66 starts. r²SCAN relaxed 6 of those forms, mostly the likeliest to be lowest. The perfect crystal, in a cell of 81 sites, was searched likewise. Throughout, the perfect crystal included, the guest is an added atom. It may prefer another sort of site, which isn't compared here. A guest beside a vacancy wasn't tried, and a large one may lie lower there. Nor was it tried on the sites of the TaN or inside that, where it may lie lower. Relaxations ran to 0.015 eV/Å, looser than the program's default, on 6 k-points with a Gaussian smearing of 0.25 eV. Each energy is a single point on 34 k-points, at a smearing of 0.15 eV, with a search for lower electronic states, extrapolated to no smearing. In those the program solves a few k-points and interpolates to the rest, which isn't its default, and the search's trials take a coarser mesh. The other cells' meshes are about as dense. The other methods are such single points on r²SCAN's lowest structures, scaled to their own volume of WSi2: PBEsol (480 eV, lengths × 0.9988) and RPBE (480 eV, lengths × 1.011). Neighbours are an element's atoms up to 1.25 times as far as its nearest. A segregation energy is a form's energy less that of the guest's lowest form in the perfect crystal, so a negative one means that the interface binds it. The perfect crystal's lowest form was also relaxed in r²SCAN in a cell of 432 sites. That changes its lowest energy by -0.07 eV in r²SCAN, -0.06 eV in PBEsol and -0.06 eV in RPBE, and the segregation energies count from there. Whether the guest would dissolve or precipitate isn't tested.", "known_errors": "In our tests on 6 cases at interfaces, twice the area moved the lowest segregation energy by 0.04 eV on average (8% of the mean size, and at most 0.11 eV), and the change in the work of separation by 0.07 eV on average (8% of the mean size, and at most 0.18 eV). Harder searches on other potentials found a form over 0.05 eV lower, in the bulk or at the interface, in none of 20 random cases, and on the faces in 4 of 20. None of those tests had a compound wire or SiO2. An added guest in a conducting compound has many forms. In MoSi2 and WSi2 a defect's energy can converge slowly with the cell's size. So a weak binding's sign may differ at a lower coverage. ", "lab_check": "Too few measurements could be compared to pass or fail our segregation energies at interfaces. Against the only one, a loosely measured enthalpy at Al's interface with Al₂O₃, r²SCAN bound the guest too weakly, by 57% of the measured size.", "clean_interface": {"method": "r²SCAN", "surface_cells_of_wire_and_partner": [4, 9], "angle_between_their_shortest_lattice_vectors_deg": 0.2, "wire_strain_percent": 0, "partner_principal_strains_percent": [3.1, 2.3], "wire_thickness_A": 13.7, "partner_thickness_A": 11.0, "wire_atoms_in_a_full_layer": 12, "wire_atoms_added_at_the_interface": 0, "wires_outer_layers": [{"atoms": 12, "spacing_from_the_partners_first_layer_A": 2.37}], "pairs_across_the_interface": {"Si-N": {"shortest_A": 3.71}, "Si-Ta": {"shortest_A": 2.53, "within_3.37_A": {"pairs_per_nm2": 26.8, "mean_A": 2.85}}, "W-N": {"shortest_A": 3.86}, "W-Ta": {"shortest_A": 2.58, "within_3.98_A": {"pairs_per_nm2": 24.0, "mean_A": 3.27}}}, "work_of_separation_J_m2": 4.76, "work_of_parting_one_layer_within_the_wire_J_m2": 4.04, "found_by": "learned potentials' searches over translations and the number of the wire's formula units, with the lowest forms relaxed in r²SCAN. The orientation and termination were chosen, and the interface was kept sharp."}, "in_the_perfect_crystal": [{"form": "interstitial", "r²SCAN": {"nearest_site_of_the_clean_cell_A": 1.66, "guest_to_neighbours_A": {"Si": [1.76, 1.76], "W": [2.04, 2.04]}, "guest_Voronoi_volume_A3": 8.5, "largest_move_of_the_host_A": 0.22, "guest_Bader_charge_e": -2.21}}, {"form": "interstitial", "r²SCAN": {"nearest_site_of_the_clean_cell_A": 1.42, "guest_to_neighbours_A": {"Si": [1.72, 1.72], "W": [1.98, 2.38, 2.38]}, "guest_Voronoi_volume_A3": 9.6, "largest_move_of_the_host_A": 0.38, "guest_Bader_charge_e": -2.15, "above_the_lowest_eV": 0.58}}], "at_the_interface": [{"form": "interstitial, 0.3 Å from the plane, towards the TaN", "such_places_per_nm2": 1.41, "r²SCAN": {"nearest_site_of_the_clean_cell_A": 1.79, "guest_to_neighbours_A": {"Ta": [2.05, 2.07, 2.08], "Si": [2.05], "W": [2.11]}, "guest_Voronoi_volume_A3": 10.2, "largest_move_of_the_host_A": 0.28, "guest_Bader_charge_e": -1.76, "segregation_energy_eV": -4.47}}, {"form": "interstitial, on the plane", "such_places_per_nm2": 1.41, "r²SCAN": {"nearest_site_of_the_clean_cell_A": 1.68, "guest_to_neighbours_A": {"Si": [1.77], "Ta": [2.05, 2.07, 2.14], "W": [2.2]}, "guest_Voronoi_volume_A3": 9.3, "largest_move_of_the_host_A": 0.18, "guest_Bader_charge_e": -1.96, "segregation_energy_eV": -4.09}}, {"form": "interstitial, on the plane", "such_places_per_nm2": 1.41, "r²SCAN": {"nearest_site_of_the_clean_cell_A": 1.53, "guest_to_neighbours_A": {"Si": [1.88], "Ta": [2.02, 2.08, 2.11], "W": [2.13], "N": [2.59]}, "guest_Voronoi_volume_A3": 9.5, "largest_move_of_the_host_A": 0.45, "guest_Bader_charge_e": -1.88, "segregation_energy_eV": -3.77}}, {"form": "interstitial, 0.2 Å from the plane, towards the TaN", "such_places_per_nm2": 1.41, "r²SCAN": {"nearest_site_of_the_clean_cell_A": 1.83, "guest_to_neighbours_A": {"Ta": [2.01, 2.03, 2.06], "Si": [2.02], "W": [2.03], "N": [2.5]}, "guest_Voronoi_volume_A3": 9.5, "largest_move_of_the_host_A": 0.26, "guest_Bader_charge_e": -1.75, "segregation_energy_eV": -3.74}}, {"form": "interstitial, on the plane", "such_places_per_nm2": 1.41, "r²SCAN": {"nearest_site_of_the_clean_cell_A": 1.78, "guest_to_neighbours_A": {"Si": [1.96], "Ta": [2.01, 2.05, 2.09], "W": [2.05], "N": [2.55]}, "guest_Voronoi_volume_A3": 9.5, "largest_move_of_the_host_A": 0.32, "guest_Bader_charge_e": -1.83, "segregation_energy_eV": -3.72}}, {"form": "interstitial, on the plane", "such_places_per_nm2": 1.41, "r²SCAN": {"nearest_site_of_the_clean_cell_A": 1.55, "guest_to_neighbours_A": {"Si": [1.85], "Ta": [2.02, 2.08, 2.1], "W": [2.18]}, "guest_Voronoi_volume_A3": 9.5, "largest_move_of_the_host_A": 0.39, "guest_Bader_charge_e": -1.89, "segregation_energy_eV": -3.6}}], "lowest_form": {"segregation_energy_eV": {"r²SCAN": -4.47, "PBEsol": -4.14, "RPBE": -3.96}, "agreement": "The methods agree on the sign. In r²SCAN, PBEsol and RPBE the interface binds the guest. They span 0.51 eV, or 11% of the largest."}, "cohesion": {"method": "The cell is parted between its two materials by 13 Å of vacuum, with a dipole correction, and relaxed. The change in the work of separation is the guest's energy on the faces less that in its lowest form at the interface (Rice and Wang's measure), so a positive one strengthens it and a negative one embrittles it. This is ideal brittle parting, with no plasticity, and it matters only as far as the guest gathers there. r²SCAN relaxed 5 of the potential's forms on the faces. The two materials stay joined at the cell's second interface.", "lab_check": "This sort missed its lab check, of the sign of a guest's effect on adhesion. With the guest in the lowest form that counted on either face, r²SCAN (in some cases r²SCAN+rVV10) had the right sign in 12 of 13 cases where it lowers a measured adhesion, and in 6 of 11 where it raises one (3 of 11 before we found values on oxides' faces unsound, and stopped counting them). With the guest kept on the wire's face those were 9 of 13 and 9 of 11. Most of the measurements are loose, and a bare face can be far more reactive than a real one.", "doubts": ["Some of these results are doubtful; see the notes after them."], "with_the_guest_on_the_face_of_the_wire": {"form": "added, 0.8 Å beyond the outermost plane of the face of WSi2", "r²SCAN": {"guest_to_neighbours_A": {"Si": [1.74, 1.74], "W": [2.39, 2.39]}, "largest_move_of_the_host_A": 0.24, "guest_Bader_charge_e": -2.11, "change_in_work_function_eV": 0.21, "segregation_energy_eV": -4.67}, "change_in_work_of_separation_eV_per_guest": {"r²SCAN": -0.2, "PBEsol": 0.0, "RPBE": -0.19}, "at_this_coverage": {"r²SCAN": {"J_m2": -0.05, "percent_of_the_clean_work": -0.9}}, "agreement": "In r²SCAN and RPBE it lowers the work of this parting, which isn't the easiest. In PBEsol the value is within 0.05 eV of zero. They span 0.20 eV, or 100% of the largest."}, "with_the_guest_on_the_face_of_the_other_material": {"form": "added, 0.9 Å beyond the outermost plane of the face of TaN", "r²SCAN": {"guest_to_neighbours_A": {"Ta": [1.95, 1.95, 2.2]}, "largest_move_of_the_host_A": 0.17, "guest_Bader_charge_e": -1.55, "change_in_work_function_eV": -0.13, "segregation_energy_eV": -6.28}, "change_in_work_of_separation_eV_per_guest": {"r²SCAN": -1.81, "PBEsol": -1.41, "RPBE": -1.79}, "at_this_coverage": {"r²SCAN": {"J_m2": -0.41, "percent_of_the_clean_work": -8.6}}, "agreement": "The methods agree on the sign. In r²SCAN, PBEsol and RPBE it lowers the work of separation of the interface. They span 0.40 eV, or 22% of the largest."}, "notes_on_the_results": {"doubts": ["In r²SCAN, on the faces, the cell without the guest is magnetic, which may be an artefact.", "The clean WSi2 parts more easily within itself, so this isn't where the joint would break, and its own atoms may also gain by staying on the other face."]}}, "structure": {"about": "The lowest form at the interface, relaxed in r²SCAN, in Å, from the guest outwards. The interface is normal to z.", "cell": [[9.029, 0.0, 0.0], [4.46, 7.851, 0.0], [-0.123, 0.212, 24.719]], "atoms": "N 0.00 0.00 0.00; Ta 0.06 -1.88 0.81; Si 0.01 -1.21 -1.66; Ta 1.58 1.06 0.81; Ta -1.61 1.04 0.80; W 0.04 1.39 -1.59; Si -2.31 -0.01 -1.51; Si 2.46 0.00 -1.45; N -1.50 -0.81 2.32; N 1.52 -0.82 2.34; N 0.00 1.82 2.28; Ta -2.95 -1.66 0.92; Ta 2.98 -1.66 0.95; Ta -0.05 3.60 0.78; Si -2.12 2.69 -1.43; W -2.20 -2.56 -1.57; Si 2.22 2.70 -1.46; W 2.35 -2.57 -1.53; W 1.21 -0.60 -3.77; Si -1.07 0.71 -3.80; Si 0.05 -3.78 -1.41; Ta 0.02 -1.67 3.73; Ta -1.50 0.94 3.72; Ta 1.51 0.94 3.72; N 0.04 -3.45 2.38; N 3.03 1.81 2.36; N -3.04 1.81 2.36; Si -1.07 -1.92 -3.83; Si 1.18 2.01 -3.80; Ta 4.52 0.80 0.99; Ta 3.07 3.55 0.88; Si -4.45 -1.22 -1.23; W 4.57 1.51 -1.53; W -3.32 -0.58 -3.80; N -2.98 -3.42 2.29; Ta -2.99 -1.68 3.75; Si 1.22 -3.22 -3.76; Ta 3.03 -1.68 3.77; Ta -0.02 3.56 3.71; Si 3.46 0.72 -3.75; W -1.10 3.32 -3.81; N -4.50 -0.85 2.40; N -1.48 -0.79 5.17; N 1.52 -0.79 5.18; Si 3.47 -1.91 -3.76; N 0.00 1.82 5.15; Ta 2.99 3.55 3.74; Ta 4.52 0.94 3.78; Si -3.28 -3.20 -3.84; Si -4.42 -3.81 -1.74; W 3.42 3.33 -3.80; Si 0.09 -1.26 -6.06; N 0.04 -3.41 5.17; W 0.06 1.34 -6.06; N 3.00 1.82 5.18; N -3.00 1.82 5.19; Si -2.21 0.03 -6.05; Si 2.32 0.03 -6.06; Ta 0.03 -1.66 6.60; Ta 1.52 0.96 6.60; Ta -1.49 0.96 6.61; N -2.98 -3.42 5.15; N -4.50 -0.80 5.20; W -2.17 -2.58 -6.07; Ta 5.93 3.55 0.87; W 2.34 -2.58 -6.05; Si -2.21 2.66 -6.08; Si 2.32 2.66 -6.06; Si 5.69 2.03 -3.77; Si 0.08 -3.90 -6.05; N -5.99 -3.42 2.31; Ta -2.99 -1.65 6.59; Ta 3.03 -1.66 6.64; Ta -0.02 3.58 6.57; Si -4.44 -1.26 -6.06; W 4.57 1.34 -6.06; Ta 6.01 3.55 3.75; Ta 2.99 3.58 6.58; Ta 4.52 0.96 6.63; N -1.46 -0.78 8.02; N 0.01 1.83 8.01; N 1.52 -0.78 8.06; Si -1.06 0.68 -8.32; W 1.19 -0.63 -8.33; Si -4.43 -3.90 -6.07; N -5.99 -3.41 5.18; Si -1.06 -1.95 -8.34; Si 1.18 1.98 -8.33; N 0.03 -3.41 8.01; N 3.02 1.85 8.01; N -2.99 1.85 8.03; W -3.32 -0.64 -8.32; Si 1.22 -3.25 -8.31; W -1.09 3.29 -8.33; Si 3.45 0.68 -8.33; N -3.02 -3.37 7.94; Si 3.45 -1.95 -8.32; N -4.49 -0.77 8.05; Si -3.29 -3.25 -8.34; W 3.43 3.29 -8.33; Ta 6.01 3.58 6.62; Ta 0.04 -1.71 9.48; Ta 1.57 0.94 9.46; Ta -1.44 0.97 9.55; Ta -2.95 -1.62 9.42; Ta -0.02 3.55 9.40; Ta 3.05 -1.69 9.56; Si 5.68 1.98 -8.34; Ta 2.88 3.66 9.36; Ta 4.56 1.05 9.48; N -5.99 -3.41 8.05; W 0.06 1.32 -10.60; Si 0.07 -1.31 -10.61; Si -2.22 -0.01 -10.55; Si 2.31 0.01 -10.61; W -2.17 -2.62 -10.60; W 2.33 -2.62 -10.58; Si -2.21 2.62 -10.61; Si 2.32 2.62 -10.65; Si 0.10 -3.93 -10.62; Si -4.42 -1.30 -10.55; W 4.57 1.30 -10.59; Ta 5.97 3.50 9.51; W 1.03 -0.44 11.87; Si -1.27 -1.74 11.75; Si 1.02 2.22 11.73; Si -4.41 -3.92 -10.63; Si -1.22 0.82 12.07; Si 1.13 -2.99 11.77; Si 3.29 0.79 11.79; W -3.48 -0.48 11.89; W -1.23 3.49 11.86; Si -3.40 2.07 11.77; Si -3.37 -3.11 11.62; Si 3.38 -1.78 12.06; W 3.42 3.41 11.88"}, "run_times": ["relaxations with the learned potential PET-MAD, which propose the guest's sites, 4 runs (81 to 135 atoms): 141 to 320 s each on 16 vCPUs (AMD EPYC).", "r²SCAN relaxation, 16 runs (81 to 136 atoms): 79 to 1,291 s each on 8 vCPUs (AMD EPYC, AMD EPYC 9755, Intel Xeon).", "r²SCAN single point, with a search for lower electronic states, in the DFT code, 5 runs (81 to 82 atoms): 287 to 564 s each on 8 vCPUs (AMD EPYC, Intel Xeon).", "PBEsol stresses of the perfect crystal, for its lattice, in the DFT code (3 atoms): 22 s on 16 vCPUs (AMD EPYC).", "PBEsol single point, with a search for lower electronic states, in the DFT code, 4 runs (81 to 82 atoms): 125 to 263 s each on 8 vCPUs (AMD EPYC, Intel Xeon).", "RPBE stresses of the perfect crystal, for its lattice, in the DFT code (3 atoms): 25 s on 16 vCPUs (AMD EPYC).", "RPBE single point, with a search for lower electronic states, in the DFT code, 4 runs (81 to 82 atoms): 126 to 252 s each on 8 vCPUs (AMD EPYC).", "r²SCAN single point, with a search for lower electronic states, in the DFT code, 7 runs (135 to 136 atoms): 630 to 1,337 s each on 16 vCPUs (AMD EPYC, Intel Xeon).", "PBEsol single point, with a search for lower electronic states, in the DFT code (136 atoms): 480 s on 16 vCPUs (Intel Xeon 6975P-C).", "PBEsol single point, with a search for lower electronic states, in the DFT code, 2 runs (135 atoms): 25 to 65 s each on one H200.", "RPBE single point, with a search for lower electronic states, in the DFT code (136 atoms): 964 s on 16 vCPUs (Intel Xeon).", "RPBE single point, with a search for lower electronic states, in the DFT code, 2 runs (135 atoms): 36 to 62 s each on one H200.", "r²SCAN relaxation, in which at least one calculation stopped for want of memory, 6 runs: 589 to 1,812 s each on 8 vCPUs (AMD EPYC, Intel Xeon).", "r²SCAN relaxation (135 atoms): 15 s on one H200.", "r²SCAN relaxation, 3 runs (136 atoms): 325 to 1,017 s each on 16 vCPUs (Intel Xeon).", "r²SCAN relaxation, 3 runs (135 to 433 atoms): 16 to 27 s each on one H100.", "r²SCAN single point, with a search for lower electronic states, in the DFT code (135 atoms): 140 s on one H200.", "r²SCAN single point, with a search for lower electronic states, in the DFT code, 5 runs (136 to 433 atoms): 78 to 291 s each on one H100.", "PBEsol single point, with a search for lower electronic states, in the DFT code, 4 runs (136 to 433 atoms): 27 to 60 s each on one H100.", "RPBE single point, with a search for lower electronic states, in the DFT code, 4 runs (136 to 433 atoms): 27 to 69 s each on one H100."]}